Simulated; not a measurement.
{"formula": "RbLa2Cl6", "space_group": "C2/c", "property": "orbital make-up of the electronic states", "method": {"name": "r²SCAN+rVV10, with Löwdin's projections of the states", "program": "our DFT code", "known_error": "In our tests on 61 crystals, our DFT code and VASP agreed within 0.05 eV on a centre and 1 point on a share nine times in ten, but another choice of orbitals often changes a share by 10 to 60% of itself, and typically moves a centre by 0.1 eV, or by 0.3 for an early metal's d and 0.7 for a metal's p."}, "notes": ["Our DFT code projects the states on free atoms' orbitals, made orthogonal by Löwdin's method, and our own script averages over energy, so counts and shares are approximate.", "A shell's centre is the mean energy of the middle 80% of its filled states, over all its element's atoms, and its marks are the means around their 10% and 90% points. Its count includes its share of the bonds, so a formally empty shell has one too.", "Energies are from the Fermi level, and states are counted down to −12 eV, or −17 for Rb 4p, La 5d and Cl 3p. A shell may have gaps between its marks, so its centre is a mean and needn't be a level. Weight in a distant band can pull a mark far out, and the centre too.", "Densities of states are of both spins, and are converged to about 5%, except beside narrow peaks and in dips. Those at the Fermi level are averaged over about 0.1 eV, so beside a steep edge they take in its tail.", "The empty d shell of Rb isn't projected on, though those of Ca, Sr and Ba are. So the other atoms' figures take in part of that weight, and can read up to about a fifth higher than they would beside one of those three.", "The rest of the states lies in shells that aren't named, such as most elements' outer s, or in no orbital, as between the atoms. Most metals' empty p shells aren't projected on, so their neighbours' counts and shares take in part of that weight.", "The d shell of La is wide enough to take in part of the neighbours' states, so its weight in the filled states and at the Fermi level can be too high.", "The f shell of La is empty in the free atom, so its count is mixed in from other states, and its weight in the filled states and at the Fermi level depends much on the projection.", "These states are calculated without spin–orbit coupling, which would split Rb 4p.", "The remaining notes are on the crystal's structure and ground state.", "Without a U, r²SCAN+rVV10 can turn an insulating oxide or halide with moments into a metal.", "r²SCAN+rVV10 can give a metal moments that are too large, or that the real one lacks, and can choose the wrong order."], "structure": {"cell": {"a": 16.963, "b": 9.015, "c": 7.569, "beta": 102.66}, "sites": [["Rb", "4e", 0, 0.2205, 0.25], ["La", "8f", 0.2348, 0.4992, 0.1175], ["Cl", "8f", 0.1076, 0.4885, 0.8051], ["Cl", "8f", 0.1675, 0.1838, 0.5807], ["Cl", "8f", 0.1689, 0.1849, 0.0887]], "relaxed_in": "r²SCAN+rVV10", "starting_structure": "a calculated one from the Alexandria database"}, "values": {"filled_shells": {"Rb 4p": {"electrons_per_atom": 6.0, "centre_eV": -13.28, "lower_mark_eV": -13.3, "upper_mark_eV": -13.2}, "La 5d": {"electrons_per_atom": 1.5, "centre_eV": -5.12, "lower_mark_eV": -7.1, "upper_mark_eV": -0.5}, "La 4f": {"electrons_per_atom": 0.2, "centre_eV": -3.86, "lower_mark_eV": -6.3, "upper_mark_eV": -0.2}, "Cl 3p": {"electrons_per_atom": 5.4, "centre_eV": -5.8, "lower_mark_eV": -6.9, "upper_mark_eV": -4.9}}, "states_at_the_fermi_level_per_eV_per_atom": 0.11, "mean_states_per_eV_per_atom_in_ranges_from_the_fermi_level": {"−1.5 to 0 eV": 0.074, "−0.3 to 0 eV": 0.1, "0 to 0.3 eV": 0.28, "0 to 1.5 eV": 2.15}, "shares_at_the_fermi_level_percent": {"La 4f": 46, "La 5d": 46, "Cl 3p": 5, "the rest": 4}, "states_at_the_fermi_level_per_eV_per_atom_of_its_element": {"La 5d": 0.23, "La 4f": 0.23, "Cl 3p": 0.008}}, "ground_state": {"method": "r²SCAN+rVV10", "program": "our DFT code", "energy_above_hull_meV_per_atom": 56, "magnetic_order": "antiferromagnetic"}, "notes_on_the_results": {"notes": ["Within 1.5 eV of the Fermi level the density of states, per eV and atom and averaged over about 0.1 eV, is highest (7.41) at +0.95 eV. It stays above half of that from +0.73 to +1.13 eV. Unaveraged, it is under 0.002, as in a gap or a very light band, from about −4.47 to −0.82 eV."]}, "run_times": {"this_property": ["Our DFT code, r²SCAN+rVV10 single point with density of states (18 atoms, 5×5×5 k-mesh, 9×9×9 k-mesh for the density of states, spin-polarised): 14 min on 16 vCPUs (Intel Xeon)."]}}